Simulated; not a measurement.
{"formula": "K2FeP2O7", "space_group": "P-42_1m", "property": "phonon spectrum", "method": {"name": "harmonic phonons by finite displacements in r²SCAN+U", "program": "The DFT code for the forces and phonopy 4.13 for the interpolation, with our own scripts for the force constants and sums", "known_error": "In our tests of r²SCAN on magnetic insulators, mostly with a U, the highest optical frequency at Γ, without any longitudinal shift, was typically 1% from the measured one and at worst 35% (17 crystals), and the entropy, which lacks the spins' part, up to 22% too low (4)."}, "notes": ["The force constants are from frozen waves at 6 distinct wavevectors, on a superlattice that is at least 11 Å across.", "The LO–TO splitting is from Born charges and ε∞ found by perturbation theory with PBEsol+U, on the crystal as relaxed in PBEsol+U, with a U of 3.5 eV on Fe, so the longitudinal modes and the highest frequency are less sure than the rest.", "The optical frequencies at Γ are without the shift of the longitudinal modes.", "The sums over the modes are given whether or not the crystal survives to each temperature, and leave out anharmonicity, thermal expansion and the spins' part.", "An instability between the calculated wavevectors could be missed, as could a weak one to a uniform strain.", "The Debye temperature is that of a Debye spectrum with the same mean frequency, and can lie far from the usual one, which rests on the sound waves.", "The dispersion's lines are in the reciprocal axes of the conventional cell, and run from Γ up to the wave that doubles the primitive cell. A point with * is interpolated, which is least sure for the lowest branches, and can make a real mode imaginary. At ζ = 0 the longitudinal modes have their shift for that direction.", "The remaining notes are on the crystal's structure and ground state.", "In our tests on oxides, the gap in r²SCAN with a U missed measured ones by 0.5 eV on average, and was about as often too wide as too narrow.", "r²SCAN+U can choose the wrong magnetic order, or give one to a crystal that really has none."], "caution": "The crystal's structure or ground state is in some doubt; see the notes after the results.", "structure": {"cell": {"a": 8.118, "c": 5.511}, "sites": [["K", "4e", 0.1656, 0.6656, 0.4897], ["Fe", "2a", 0, 0, 0], ["P", "4e", 0.3665, 0.8665, 0.0389], ["O", "2c", 0, 0.5, 0.863], ["O", "4e", 0.3643, 0.8643, 0.7675], ["O", "8f", 0.0763, 0.2068, 0.8385]], "relaxed_in": "r²SCAN+U (U = 2.5 eV on Fe)", "starting_structure": "a measured one from the Crystallography Open Database"}, "values": {"has_imaginary_modes": false, "highest_frequency_cm-1": 1233, "optical_frequencies_at_gamma_cm-1": [67, 67, 75, 97, 105, 105, 113, 114, 118, 118, 120, 121, 123, 123, 133, 136, 136, 136, 148, 148, 151, 162, 167, 167, 182, 199, 205, 218, 235, 266, 266, 307, 307, 312, 327, 327, 336, 401, 449, 455, 455, 482, 490, 499, 507, 513, 513, 554, 554, 588, 588, 617, 617, 681, 694, 898, 898, 1011, 1011, 1019, 1025, 1027, 1046, 1046, 1128, 1168, 1168, 1185, 1185], "highest_longitudinal_frequency_at_gamma_cm-1": 1231, "frequencies_at_zone_boundary_cm-1": {"X": [48, 48, 59, 59, 82, 82, 87, 87, 98, 98, 116, 116, 119, 119, 123, 123, 127, 127, 135, 135, 145, 145, 159, 159, 179, 179, 186, 186, 206, 206, 221, 221, 257, 257, 307, 307, 317, 317, 329, 329, 430, 430, 459, 459, 489, 489, 507, 507, 534, 534, 547, 547, 584, 584, 622, 622, 688, 688, 916, 916, 1010, 1010, 1022, 1022, 1037, 1037, 1120, 1120, 1171, 1171, 1183, 1183], "R": [61, 61, 76, 76, 83, 83, 84, 84, 95, 95, 105, 105, 112, 112, 120, 120, 126, 126, 134, 134, 140, 140, 157, 157, 177, 177, 185, 185, 203, 203, 219, 219, 255, 255, 311, 311, 316, 316, 329, 329, 434, 434, 462, 462, 489, 489, 506, 506, 520, 520, 539, 539, 587, 587, 627, 627, 688, 688, 902, 902, 1008, 1008, 1016, 1016, 1038, 1038, 1090, 1090, 1182, 1182, 1211, 1211], "A": [61, 61, 69, 69, 86, 86, 92, 92, 99, 99, 106, 106, 106, 106, 126, 126, 129, 129, 130, 130, 136, 136, 164, 164, 171, 171, 190, 190, 195, 195, 240, 240, 256, 256, 288, 288, 311, 311, 337, 337, 449, 449, 450, 450, 492, 492, 510, 510, 511, 511, 540, 540, 583, 583, 630, 630, 689, 689, 907, 907, 1008, 1008, 1016, 1016, 1040, 1040, 1093, 1093, 1187, 1187, 1204, 1204], "M": [63, 63, 78, 78, 78, 78, 80, 80, 90, 90, 109, 109, 111, 111, 127, 127, 132, 132, 136, 136, 151, 151, 166, 166, 168, 168, 187, 187, 200, 200, 243, 243, 256, 256, 289, 289, 307, 307, 345, 345, 443, 443, 449, 449, 493, 493, 510, 510, 512, 512, 551, 551, 579, 579, 627, 627, 690, 690, 914, 914, 1009, 1009, 1021, 1021, 1040, 1040, 1118, 1118, 1174, 1174, 1182, 1182], "Z": [63, 63, 74, 75, 75, 79, 79, 84, 94, 95, 103, 104, 106, 106, 113, 113, 116, 132, 133, 133, 146, 146, 151, 164, 168, 170, 170, 197, 198, 202, 217, 234, 266, 266, 310, 310, 317, 327, 327, 332, 404, 450, 458, 458, 482, 493, 499, 506, 512, 512, 548, 548, 590, 590, 620, 628, 685, 693, 892, 892, 1009, 1009, 1015, 1024, 1031, 1044, 1044, 1116, 1180, 1180, 1196, 1233]}, "dispersion_cm-1": {"(ζ, 0, 0)": {"ζ = 0": [0, 0, 0, 67, 67, 75, 97, 105, 106, 113, 114, 118, 119, 120, 121, 123, 130, 133, 136, 136, 140, 148, 148, 151, 162, 167, 178, 182, 199, 205, 218, 235, 267, 276, 307, 307, 312, 327, 336, 343, 401, 449, 455, 465, 482, 490, 499, 507, 513, 541, 554, 558, 588, 589, 617, 617, 681, 694, 898, 932, 1011, 1013, 1019, 1025, 1027, 1046, 1109, 1128, 1168, 1170, 1185, 1185], "ζ = 1/4*": [28, 33, 53, 64, 69, 76, 91, 99, 103, 107, 114, 114, 117, 118, 125, 127, 129, 131, 132, 138, 138, 149, 150, 163, 164, 176, 179, 182, 200, 205, 227, 229, 253, 274, 306, 307, 318, 321, 330, 335, 411, 446, 453, 463, 485, 490, 502, 507, 519, 542, 551, 552, 585, 586, 620, 620, 683, 692, 903, 928, 1010, 1011, 1020, 1024, 1031, 1043, 1113, 1126, 1170, 1171, 1184, 1184], "ζ = 1/2": [48, 48, 59, 59, 82, 82, 87, 87, 98, 98, 116, 116, 119, 119, 123, 123, 127, 127, 135, 135, 145, 145, 159, 159, 179, 179, 186, 186, 206, 206, 221, 221, 257, 257, 307, 307, 317, 317, 329, 329, 430, 430, 459, 459, 489, 489, 507, 507, 534, 534, 547, 547, 584, 584, 622, 622, 688, 688, 916, 916, 1010, 1010, 1022, 1022, 1037, 1037, 1120, 1120, 1171, 1171, 1183, 1183]}, "(ζ, ζ, 0)": {"ζ = 0": [0, 0, 0, 67, 67, 75, 97, 105, 106, 113, 114, 118, 119, 120, 121, 123, 130, 133, 136, 136, 140, 148, 148, 151, 162, 167, 178, 182, 199, 205, 218, 235, 267, 276, 307, 307, 312, 327, 336, 343, 401, 449, 455, 465, 482, 490, 499, 507, 513, 541, 554, 558, 588, 589, 617, 617, 681, 694, 898, 932, 1011, 1013, 1019, 1025, 1027, 1046, 1109, 1128, 1168, 1170, 1185, 1185], "ζ = 1/4*": [40, 44, 59, 72, 75, 79, 87, 89, 95, 108, 110, 112, 115, 118, 124, 124, 128, 132, 136, 142, 145, 145, 154, 166, 167, 175, 180, 188, 204, 207, 211, 235, 257, 261, 305, 307, 314, 319, 332, 341, 419, 450, 452, 455, 488, 491, 501, 508, 517, 537, 546, 554, 583, 584, 622, 623, 685, 693, 906, 925, 1009, 1010, 1020, 1023, 1033, 1043, 1114, 1124, 1171, 1171, 1184, 1184], "ζ = 1/2": [63, 63, 78, 78, 78, 78, 80, 80, 90, 90, 109, 109, 111, 111, 127, 127, 132, 132, 136, 136, 151, 151, 166, 166, 168, 168, 187, 187, 200, 200, 243, 243, 256, 256, 289, 289, 307, 307, 345, 345, 443, 443, 449, 449, 493, 493, 510, 510, 512, 512, 551, 551, 579, 579, 627, 627, 690, 690, 914, 914, 1009, 1009, 1021, 1021, 1040, 1040, 1118, 1118, 1174, 1174, 1182, 1182]}, "(0, 0, ζ)": {"ζ = 0": [0, 0, 0, 67, 67, 75, 97, 105, 105, 113, 114, 118, 118, 120, 121, 123, 123, 133, 136, 136, 136, 148, 148, 151, 167, 167, 169, 198, 205, 218, 228, 235, 267, 267, 307, 307, 312, 327, 327, 336, 401, 449, 455, 455, 484, 490, 499, 507, 513, 513, 554, 554, 588, 588, 617, 629, 681, 698, 898, 898, 1011, 1011, 1019, 1025, 1027, 1046, 1046, 1128, 1168, 1168, 1185, 1231], "ζ = 1/4*": [38, 38, 65, 72, 72, 76, 86, 94, 94, 105, 110, 113, 113, 117, 117, 118, 120, 127, 135, 135, 141, 148, 148, 151, 168, 168, 176, 195, 205, 215, 217, 235, 266, 266, 308, 308, 314, 327, 327, 334, 402, 449, 457, 457, 483, 492, 499, 507, 513, 513, 551, 551, 589, 589, 618, 629, 682, 696, 895, 895, 1010, 1010, 1017, 1025, 1029, 1045, 1045, 1122, 1174, 1174, 1191, 1232], "ζ = 1/2": [63, 63, 74, 75, 75, 79, 79, 84, 94, 95, 103, 104, 106, 106, 113, 113, 116, 132, 133, 133, 146, 146, 151, 164, 168, 170, 170, 197, 198, 202, 217, 234, 266, 266, 310, 310, 317, 327, 327, 332, 404, 450, 458, 458, 482, 493, 499, 506, 512, 512, 548, 548, 590, 590, 620, 628, 685, 693, 892, 892, 1009, 1009, 1015, 1024, 1031, 1044, 1044, 1116, 1180, 1180, 1196, 1233]}}, "density_of_states": {"bin_width_cm-1": 100, "percent_of_modes": [13, 27, 8, 8, 9, 11, 6, 0, 0, 2, 9, 6, 1]}, "mean_frequency_cm-1": 433, "mean_frequency_by_element_cm-1": {"K": 130, "Fe": 199, "P": 630, "O": 497}, "debye_temperature_of_the_mean_frequency_K": 831, "widest_gap_cm-1": 194, "branch_groups": [{"branches": 34, "range_cm-1": [0, 276], "kinetic_energy_percent": {"O": 41, "K": 35, "Fe": 14}}, {"branches": 6, "range_cm-1": [288, 345], "kinetic_energy_percent": {"O": 81}}, {"branches": 4, "range_cm-1": [401, 465], "kinetic_energy_percent": {"O": 90}}, {"branches": 8, "range_cm-1": [482, 558], "kinetic_energy_percent": {"O": 74, "P": 24}}, {"branches": 2, "range_cm-1": [579, 590], "kinetic_energy_percent": {"O": 81, "P": 17}}, {"branches": 2, "range_cm-1": [617, 630], "kinetic_energy_percent": {"O": 75, "P": 22}}, {"branches": 2, "range_cm-1": [681, 698], "kinetic_energy_percent": {"P": 55, "O": 45}}, {"branches": 2, "range_cm-1": [892, 932], "kinetic_energy_percent": {"O": 79, "P": 21}}, {"branches": 8, "range_cm-1": [1008, 1128], "kinetic_energy_percent": {"O": 74, "P": 26}}, {"branches": 4, "range_cm-1": [1168, 1233], "kinetic_energy_percent": {"O": 56, "P": 44}}], "zero_point_energy_meV_per_atom": 80.6, "vibrational_free_energy_meV_per_atom": {"50 K": 80, "100 K": 78, "200 K": 66, "298 K": 48, "600 K": -42, "1000 K": -214}, "vibrational_entropy_J_per_K_mol_atoms": {"50 K": 2.1, "100 K": 6.8, "200 K": 14.9, "298 K": 21.3, "600 K": 35.2, "1000 K": 46.9}, "isochoric_heat_capacity_J_per_K_mol_atoms": {"50 K": 4.4, "100 K": 9.2, "200 K": 14.4, "298 K": 17.5, "600 K": 22.0, "1000 K": 23.7}, "isochoric_specific_heat_at_298_K_J_per_g_K": 0.68, "mean_on_site_force_constant_N_per_m": {"K": 43, "Fe": 186, "P": 1010, "O": 347}, "rms_displacement_along_one_axis_at_298_K_Å": {"K": 0.128, "Fe": 0.105, "P": 0.091, "O": 0.126}, "rms_displacement_along_one_axis_at_0_K_Å": {"K": 0.061, "Fe": 0.048, "P": 0.045, "O": 0.065}, "rms_displacement_by_axis_at_298_K_Å": {"K": {"c": 0.118, "perpendicular to c": 0.133}, "Fe": {"c": 0.131, "perpendicular to c": 0.09}, "P": {"c": 0.096, "perpendicular to c": 0.088}, "O": {"c": 0.118, "perpendicular to c": 0.129}}}, "ground_state": {"method": "r²SCAN+U", "program": "dft", "energy_above_hull_meV_per_atom": 0, "magnetic_order": "antiferromagnetic"}, "notes_on_the_results": {"notes": ["The zone's boundary is listed only where a wave doubles the cell. The softest mode there has 51% of its kinetic energy on O, 19% on K, 16% on P and 14% on Fe. O moves furthest.", "The forces are those of its calculated antiferromagnetic order at 0 K.", "The remaining notes are on the crystal's structure and ground state.", "Learned potentials relaxed some other structures of this formula and put them higher, and DFT didn't calculate them, so one may still be lower."]}, "run_times": {"this_property": ["r²SCAN+U single point, 93 runs (spin-polarised): from 23 s (24 atoms, 64 k-points) to 1.8 min (48 atoms, 32 k-points) on 16 vCPUs (AMD EPYC), summing to 1.8 h.", "PBEsol+U single point, 4 runs (24 atoms, spin-polarised): from 14 s (16 k-points, light settings) to 21 s (24 k-points) on 4 vCPUs (AMD EPYC), summing to 67 s.", "PBEsol+U single point (24 atoms, 175 k-points, spin-polarised): 19 s on 16 vCPUs (AMD EPYC).", "PBEsol+U search for the lowest filling of the orbitals, 2 runs (24 atoms, 8 k-points, spin-polarised, light settings): 15 to 38 s each on 4 vCPUs (AMD EPYC).", "PBEsol+U relaxation (24 atoms, 24 k-points, spin-polarised, 6 steps): 17 s on 16 vCPUs (AMD EPYC).", "PBEsol+U single point with band energies, 2 runs (24 atoms, 175 k-points, spin-polarised): 23 s (bands at 16 k-points) and 37 s (bands at 42 k-points) on 16 vCPUs (AMD EPYC).", "PBEsol+U DFPT permittivity and Born charges with their ground state (24 atoms, 24 k-points, further k-points of its own for the field's response, spin-polarised): 38 s on 16 vCPUs (AMD EPYC).", "phonopy, phonon spectrum and thermal properties from given force constants (24 atoms): 3 s on 4 vCPUs (AMD EPYC).", "phonopy, phonon density of states from given force constants (24 atoms): 2 s on 4 vCPUs (AMD EPYC).", "phonopy, phonon dispersion from given force constants (24 atoms): 2 s on 4 vCPUs (AMD EPYC).", "Together these used 29 vCPU-hours."]}}